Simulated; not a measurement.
{"formula": "ScInTeSe", "space_group": "R3m", "property": "Bader charges", "method": {"name": "r²SCAN+rVV10, with Bader's analysis of the density", "program": "our DFT code", "known_error": "In our tests on over 100 crystals, our DFT code's and VASP's mean charges of an element differed by 0.01 e in the median, and by about 0.3 e at most, in perchlorates, where our DFT code's match a calculation with all the electrons."}, "notes": ["A Bader charge is not an oxidation state: in a salt it's usually smaller, and in an alloy it also counts how the atoms share the space.", "Our own script averages the atoms' charges, and gives any maximum of the density on a bond between two like atoms of a non-metal or metalloid to those atoms.", "The values leave out spin–orbit coupling."], "caution": "The crystal's structure or ground state is in some doubt; see the notes after the results.", "structure": {"cell": {"a": 4.019, "c": 23.873}, "sites": [["Sc", "3a", 0, 0, 0], ["In", "3a", 0, 0, 0.1735], ["Te", "3a", 0, 0, 0.4093], ["Se", "3a", 0, 0, 0.6083]], "relaxed_in": "r²SCAN+rVV10", "starting_structure": "a calculated one from the Alexandria database"}, "values": {"mean_charges_e": {"Sc": 1.73, "In": 0.58, "Te": -1.09, "Se": -1.23}, "mean_basin_volumes_Å3": {"Sc": 11.4, "In": 28.8, "Te": 37.9, "Se": 33.3}}, "ground_state": {"method": "r²SCAN+rVV10", "program": "our DFT code", "energy_above_hull_meV_per_atom": 78, "magnetic_order": "none"}, "notes_on_the_results": {"notes": ["The remaining notes are on the crystal's structure and ground state.", "In r²SCAN+rVV10, a gap as narrow as this crystal's is often half the real one, or less.", "Spin–orbit coupling takes the ground state's density of states at the Fermi level from 0.00 to 0.03 per eV per atom."]}, "run_times": {"this_property": ["Our DFT code, r²SCAN+rVV10 single point with Bader charges (4 atoms, 2,646 k-points): 12 s on 16 vCPUs (AMD EPYC)."]}}